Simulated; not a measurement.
{"formula": "Sr6Pd2In", "space_group": "Immm", "property": "electric field gradients and quadrupole couplings", "method": {"name": "r²SCAN", "program": "our DFT code", "known_error": "These runs use our DFT code's usual PAW data, as the ground state did."}, "notes": ["The gradients are for atoms at rest. Vzz is the tensor's principal value of largest size. A coupling is the size of eQVzz/h, for the isotope's tabulated quadrupole moment Q (Stone, IAEA, INDC(NDS)-0833, 2021). A site's number counts its element's sites in the structure's order.", "Spin–orbit coupling is left out, which can move the gradients at and beside In. In our tests it moved some heavy elements' by next to nothing, and Bi's in Bi₂Se₃ by over half.", "The gradients are those of the magnetic state, whose order, uneven filling of the orbitals or slight distortion can give a site a gradient or an asymmetry that the structure's symmetry forbids. Where it makes a site's atoms differ, the largest is given. An NQR line leaves out the hyperfine field of that order, which would split it.", "The remaining notes are on the crystal's structure and ground state.", "r²SCAN can give a metal moments that are too large, or that the real one lacks, and can choose the wrong order."], "caution": "Some of these results are doubtful; see the notes after them.", "values": {"sites": {"Sr1": {"Vzz_1e21_V_per_m2": -4.15, "asymmetry": 1.0, "isotope": "87Sr", "quadrupole_coupling_size_MHz": 30.6, "highest_NQR_line_MHz": 4.66}, "Sr2": {"Vzz_1e21_V_per_m2": -2.88, "asymmetry": 0.47, "isotope": "87Sr", "quadrupole_coupling_size_MHz": 21.2, "highest_NQR_line_MHz": 3.48}, "Sr3": {"Vzz_1e21_V_per_m2": -4.43, "asymmetry": 0.26, "isotope": "87Sr", "quadrupole_coupling_size_MHz": 32.6, "highest_NQR_line_MHz": 5.41}, "Pd1": {"Vzz_1e21_V_per_m2": -6.18, "asymmetry": 0.62, "isotope": "105Pd", "quadrupole_coupling_size_MHz": 98.7, "highest_NQR_line_MHz": 27.8}, "Pd2": {"Vzz_1e21_V_per_m2": -4.07, "asymmetry": 0.68, "isotope": "105Pd", "quadrupole_coupling_size_MHz": 65.0, "highest_NQR_line_MHz": 18.1}, "In1": {"Vzz_1e21_V_per_m2": -7.31, "asymmetry": 0.35, "Vzz_axis": "along c", "isotope": "115In", "quadrupole_coupling_size_MHz": 136, "highest_NQR_line_MHz": 22.5}, "In2": {"Vzz_1e21_V_per_m2": 8.71, "asymmetry": 0.54, "Vzz_axis": "along b (towards a neighbouring Pd)", "isotope": "115In", "quadrupole_coupling_size_MHz": 163, "highest_NQR_line_MHz": 26.4}}}, "structure": {"cell": {"a": 10.289, "b": 10.702, "c": 11.636}, "sites": [["Sr", "8l", 0, 0.3098, 0.2412], ["Sr", "8m", 0.1808, 0, 0.1612], ["Sr", "8n", 0.2902, 0.324, 0], ["Pd", "4g", 0, 0.1895, 0], ["Pd", "4i", 0, 0, 0.3771], ["In", "2b", 0, 0.5, 0.5], ["In", "2d", 0.5, 0, 0.5]], "relaxed_in": "r²SCAN", "starting_structure": "a calculated one from the Alexandria database"}, "ground_state": {"method": "r²SCAN", "program": "our DFT code", "energy_above_hull_meV_per_atom": 39, "magnetic_order": "ferromagnetic"}, "notes_on_the_results": {"notes": ["By Löwdin's projections in our DFT code, In1's p orbital along the axis of Vzz holds 0.94 electrons, and the two across it 0.85 each on average; In2's p orbital along the axis of Vzz holds 0.68 electrons, and the two across it 0.88 each on average. These counts move charge from anions to cations, so they compare only between sites with like neighbours, and to about 0.03 electron. In our tests an imbalance of under 0.2 electron followed the gradient poorly.", "The gradient at Pd1 and Pd2 is what is left of large parts that cancel. In our repeats of gradients over 0.3 × 10²¹ V/m² that passed our other checks, our DFT code's and VASP's sizes differed by over a quarter at 3 of 36 sites of Pd.", "At Sr1, Sr2, Sr3, Pd1 and Pd2, a coarser mesh of k-points may change the gradient by up to a quarter, or by 0.04 × 10²¹ V/m² where it is small.", "Where the asymmetry is near 1, Vzz's sign and axis say little."]}, "run_times": {"this_property": ["Our DFT code, r²SCAN single point with electric field gradients (18 atoms, 288 k-points, spin-polarised): 6.4 min on 16 vCPUs (Intel Xeon).", "Our DFT code, r²SCAN single point with electric field gradients on a coarser k-mesh as a check (18 atoms, 192 k-points, spin-polarised): 4.4 min on 16 vCPUs (Intel Xeon).", "Our DFT code, r²SCAN single point, 2 runs (18 atoms, 192 k-points, spin-polarised): 2.9 to 3.0 min each on 16 vCPUs (AMD EPYC).", "Together these used 4.4 vCPU-hours."]}}